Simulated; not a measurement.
{"formula": "HfTaMn2Ir2Al2", "space_group": "P-4m2", "property": "magnetic ground state among collinear orders", "method": {"name": "r²SCAN", "program": "dft", "known_error": "On metals of V to Ni other than oxides and halides in our tests, it told rightly whether a magnet has a net moment or is an antiferromagnet in 82 of 96, made strong magnets' net moments 14% too large on average, and gave moments to 13 of 22 that have no magnetic order. Its competing phases and elements may have used any of our builds. Put on one zero, their energies agreed within 0.13 meV per atom in nine of ten, but about one magnetic run in fifty ended in another state."}, "notes": ["The moments are spins alone, and a site's is that within a sphere whose radius is about 0.4 of its atom's shortest bond.", "The values with spin–orbit coupling rest on a further run, with no atom moved and the spins started along c. All the others leave it out.", "Plain r²SCAN's moments in the antiferromagnetic metals that we tested were about right where the measured ones are large, but 1 to 2 μB too high where those are about 2 μB or less. Plain r²SCAN also gives moments, small or large, to many metals that have no magnetic order."], "caution": "Some of these results are doubtful; see the notes after them.", "structure": {"cell": {"a": 4.418, "c": 6.269}, "sites": [["Hf", "1a", 0, 0, 0], ["Ta", "1c", 0.5, 0.5, 0.5], ["Mn", "2g", 0, 0.5, 0.2566], ["Ir", "2g", 0, 0.5, 0.7423], ["Al", "1b", 0.5, 0.5, 0], ["Al", "1d", 0, 0, 0.5]], "relaxed_in": "r²SCAN", "starting_structure": "a calculated one from the Open Quantum Materials Database"}, "values": {"magnetic_order": "antiferromagnetic", "kind_of_order_is_decided_in_this_method": true, "net_moment_μB_per_formula_unit": 0.0, "site_moments_μB": {"Mn": [3.46, -3.46], "Ir": [0.09, -0.09]}, "with_spin_orbit": {"sizes_of_spin_moments_μB": {"Mn": 3.46}}, "without_it_on_the_same_k_points": {"sizes_of_spin_moments_μB": {"Mn": 3.47}}, "list_of_orders": [{"order": "the ground state's order (spins opposed in half of the Mn–Mn pairs at 4.37 Å, all at 4.42 Å, half at 4.48 Å and none at 6.27 Å)", "energy_meV_per_magnetic_atom": -215}, {"order": "spins opposed in all of the Mn–Mn pairs at 4.37 Å, none at 4.42 Å, all at 4.48 Å and none at 6.27 Å", "energy_meV_per_magnetic_atom": -211}, {"order": "spins opposed in half of the Mn–Mn pairs at 4.37 Å, all at 4.42 Å, half at 4.48 Å and all at 6.27 Å", "energy_meV_per_magnetic_atom": -176}, {"order": "spins opposed in all of the Mn–Mn pairs at 4.37 Å, none at 4.42 Å, none at 4.48 Å and all at 6.27 Å", "energy_meV_per_magnetic_atom": -94}, {"order": "parallel spins", "energy_meV_per_magnetic_atom": 0}]}, "ground_state": {"method": "r²SCAN", "program": "dft", "energy_above_hull_meV_per_atom": 64}, "notes_on_the_results": {"notes": ["By their coarse meshes of k-points, the list's energies can be several meV off.", "Spins are opposed in half of the Mn–Mn pairs at 4.37 Å and in all at 4.42 Å. The spins form alternating (110) layers, 3.1 Å apart.", "This is the lowest state found from 23 collinear starts. The list's distances and energies, per Mn, are from rougher runs with fewer k-points, on one structure close to the final one. With the two compared states relaxed and with the full k-points, this state lies 39 meV per Mn below parallel spins. The list leaves out further states, from −67 up.", "In its magnetic order, a distortion strains the crystal by up to 0.4%, which is averaged out in the structure that is given."]}}